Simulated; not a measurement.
{"formula": "Rb2PtAs2", "space_group": "Cmcm", "property": "lattice thermal conductivity", "of": {"temperature_K": 300}, "method": {"name": "the phonons' Boltzmann equation with three-phonon, four-phonon and isotope scattering, and wave-like tunnelling between branches, on forces from r²SCAN+rVV10", "program": "The DFT code, phono3py 4.13 and FourPhonon 1.3, with our own scripts for the force constants", "known_error": "In our test of r²SCAN near 300 K on 7 crystals with such strongly damped phonons, it was typically a factor of 1.4 from the measured value, and mostly too low."}, "notes": ["The crystal is taken as perfectly ordered, and any mixing of its elements on one kind of site, as in a solid solution, would usually lower the conductivity, and greatly if their masses differ widely.", "The conductivity is a mean over directions, for the perfect lattice as it is at 0 K, whether or not that survives to this temperature.", "The force constants were fitted to the forces in 128 randomly displaced supercells, with Born charges found by perturbation theory with r²SCAN.", "The strongest bonds set the cubic forces' share, which says little of a loosely held atom.", "The carriers' medians are weighted by the heat that each mode carries, and that of the free path needn't be the product of the other two. These medians follow whichever modes still carry the heat, so more scattering can raise them.", "Branches are counted from the lowest at each wavevector.", "The phonons' mesh has 990 wavevectors, and a listed mode's share of the heat is that of all its equivalent wavevectors together. The modes nearest Γ also stand for the longer waves that the mesh misses, so their shares, and those of the lowest frequencies, depend on the mesh. The four-phonon rates are sampled at random, so the lifetime and share of a mode that is scattered mostly that way can be far off.", "Tunnelling between branches is in the conductivity, and is left out of the shares of the heat and of the medians.", "An element's sites are numbered in the order in which the structure lists them.", "Wavevectors q are in the reciprocal axes of the conventional cell. After ≡ comes the shortest equivalent one.", "The values leave out spin–orbit coupling."], "caution": "Some of these results are doubtful; see the notes after them.", "values": {"conductivity_W_per_m_K": 0.61, "conductivity_by_axis_W_per_m_K": {"a": 0.53, "b": 0.52, "c": 0.77}, "isotopically_pure_conductivity_W_per_m_K": 0.61, "conductivity_in_100_nm_grains_W_per_m_K": 0.49, "conductivity_by_axis_within_one_100_nm_grain_W_per_m_K": {"a": 0.47, "b": 0.36, "c": 0.64}, "frequency_below_which_heat_is_carried_in_100_nm_grains_cm-1": {"50%": 29, "90%": 83}, "percent_of_heat_by_the_lowest_three_branches_in_100_nm_grains": 57, "lattice_thermal_diffusivity_mm2_per_s": 0.45, "isochoric_heat_capacity_MJ_per_m3_K": 1.35, "heat_carriers": {"median_free_path_nm": 11, "median_speed_km_per_s": 1.4, "median_lifetime_ps": 7.3, "percent_of_heat_capacity_that_carries_half_the_heat": 0.82}, "frequency_below_which_heat_is_carried_cm-1": {"50%": 22, "90%": 77}, "percent_of_heat_by_frequency_cm-1": {"0 to 20": 45, "20 to 40": 25, "40 to 60": 12, "60 to 80": 8, "80 to 100": 4, "100 to 120": 1, "over 120": 4}, "percent_of_heat_by_branch": {"1": 24, "2": 22, "3": 20, "4": 7, "5": 4, "6": 2, "7 to 30": 20}, "modes_that_carry_the_most_heat": [{"branch": 1, "at": "q = (0, 1/5, 0)", "equivalent_wavevectors": 2, "frequency_cm-1": 7, "speed_km_per_s": 1.6, "lifetime_ps": 270, "percent_of_heat": 6.0}, {"branch": 2, "at": "q = (0, 0, 1/11)", "equivalent_wavevectors": 2, "frequency_cm-1": 8, "speed_km_per_s": 1.7, "lifetime_ps": 160, "percent_of_heat": 4.3}, {"branch": 3, "at": "q = (0, 1/5, 0)", "equivalent_wavevectors": 2, "frequency_cm-1": 12, "speed_km_per_s": 2.5, "lifetime_ps": 46, "percent_of_heat": 2.5}, {"branch": 3, "at": "q = (0, 1/5, 1/11)", "equivalent_wavevectors": 4, "frequency_cm-1": 19, "speed_km_per_s": 2.7, "lifetime_ps": 19, "percent_of_heat": 2.2}, {"branch": 3, "at": "q = (0, 0, 1/11)", "equivalent_wavevectors": 2, "frequency_cm-1": 14, "speed_km_per_s": 2.8, "lifetime_ps": 28, "percent_of_heat": 2.1}, {"branch": 3, "at": "q = (1/9, 0, 0)", "equivalent_wavevectors": 2, "frequency_cm-1": 14, "speed_km_per_s": 2.3, "lifetime_ps": 29, "percent_of_heat": 1.9}, {"branch": 2, "at": "q = (1/9, 1/5, 1/11)", "equivalent_wavevectors": 8, "frequency_cm-1": 14, "speed_km_per_s": 1.6, "lifetime_ps": 23, "percent_of_heat": 1.8}, {"branch": 3, "at": "q = (1/9, 1/5, 1/11)", "equivalent_wavevectors": 8, "frequency_cm-1": 22, "speed_km_per_s": 2.3, "lifetime_ps": 9.9, "percent_of_heat": 1.7}], "heat_capacity_weighted_anharmonic_linewidth_percent_of_frequency": 5.7, "cubic_forces_at_classical_thermal_displacements_percent_of_harmonic": 23, "four_phonon_percent_of_heat_carrying_phonons_scattering": 16, "tunnelling_percent_of_conductivity": 15}, "structure": {"cell": {"a": 6.592, "b": 14.595, "c": 6.214}, "sites": [["Rb", "4c", 0, 0.2048, 0.25], ["Rb", "4c", 0, 0.5848, 0.25], ["Pt", "4a", 0, 0, 0], ["As", "8g", 0.1837, 0.8937, 0.25]], "relaxed_in": "r²SCAN+rVV10", "starting_structure": "a calculated one from the Materials Project"}, "ground_state": {"method": "r²SCAN+rVV10", "program": "dft", "energy_above_hull_meV_per_atom": 0, "magnetic_order": "none"}, "notes_on_the_results": {"notes": ["The conductivity would be 23% higher without four-phonon scattering, and 2% lower in the relaxation-time approximation.", "Our own correction for the longest sound waves, which phono3py's mesh samples poorly, gives 11% of the conductivity.", "The grains' walls are taken to scatter every phonon. The conductivity in grains includes 0.09 W/(m K) of tunnelling, which was calculated again with the walls' scattering added to the modes' widths. The values by axis within one grain include tunnelling.", "Tunnelling isn't calculated again for the mean values without four-phonon scattering and with one isotope of each element, but is held at 0.09 W/(m K).", "By the fitted force constants, the lowest optical mode at Γ is 32 cm⁻¹, moving the atoms mostly along a, with 89% of its kinetic energy on Pt and 11% on As; and the lowest mode of the waves that double the cell, at the zone-boundary point q = (1, 0, 0) ≡ (0, 1, 0), is 25 cm⁻¹, moving the atoms mostly along c, with 46% of its kinetic energy on Pt, 31% on As and 23% on Rb (13% on Rb2). Under 40 cm⁻¹ the fit can be off by tens of cm⁻¹, and can hide a weak instability. A mode can be low because its atoms are heavy, so these shares needn't show which atom is held most loosely.", "At 300 K its phonons are strongly damped. Heat then also shifts their frequencies, which is left out, and can change the value by a third or more.", "A separate calculation of its harmonic spectrum, by frozen waves, found no imaginary mode at its own wavevectors.", "The remaining notes are on the crystal's structure and ground state.", "An estimate puts this formula's other structure higher. It rests on a stored DFT result in the DFT code's r²SCAN, shifted by a fit to the scale of the DFT code's r²SCAN+rVV10. Only the shift depends on a structure that a learned potential relaxed.", "At its size, the gap in r²SCAN+rVV10 is typically 20 to 40% too narrow, by our tests, and can be under half the real one."]}, "run_times": {"this_property": ["Drawing of randomly displaced supercells: 2 s on 4 vCPUs (AMD EPYC).", "r²SCAN+rVV10 single point, 122 runs: from 7 s (40 atoms, 4 k-points) to 27 s (50 atoms, 12 k-points) on 16 vCPUs, summing to 28 min.", "r²SCAN+rVV10 single point, 10 runs (30 atoms, 6 k-points): 20 to 24 s each on 4 vCPUs (AMD EPYC), summing to 3.6 min.", "r²SCAN DFPT permittivity and Born charges with their ground state (10 atoms, 128 k-points, 648-point k-mesh for the density and further k-points of its own for the field's response): 2.1 min on 16 vCPUs (AMD EPYC).", "phono3py and FourPhonon, phonon Boltzmann transport with three-phonon scattering and randomly sampled four-phonon processes, after a fit of force constants to given forces (10 atoms, 990 three-phonon q-points): 4.3 min on 16 vCPUs (AMD EPYC).", "Together these used 9.5 vCPU-hours."]}}